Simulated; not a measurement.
{"formula": "NOClF4", "space_group": "I4cm", "property": "spin–orbit splittings at the band edges", "method": {"name": "r²SCAN with spin–orbit coupling", "program": "dft", "known_error": "In our tests on 11 semiconductors with no atom heavier than tellurium, r²SCAN's split-off energies were typically 5% under the measured ones (in Carrier and Wei, arXiv:cond-mat/0403409), while its gaps are usually too narrow, and its spin splittings have had only one test against measurement (Sakano et al., arXiv:1205.3005)."}, "notes": ["The bands, and so the gap, were made self-consistent with spin–orbit coupling, with no atom moved.", "Coordinates of k are in the reciprocal axes of the conventional cell.", "The remaining notes are on the crystal's structure and ground state.", "In a crystal of molecules, the gap in r²SCAN+rVV10 was typically 35 to 45% narrower than by G₀W₀ in our tests."], "structure": {"cell": {"a": 6.019, "c": 10.552}, "sites": [["N", "4a", 0, 0, 0], ["Cl", "4b", 0.5, 0, 0.1707], ["O", "4a", 0, 0, 0.3979], ["F", "8c", 0.1444, 0.6444, 0.287], ["F", "8c", 0.1591, 0.6591, 0.0449]], "relaxed_in": "r²SCAN+rVV10", "starting_structure": "a calculated one from the Materials Project"}, "values": {"r²SCAN_gap_without_the_coupling_eV": 2.38, "r²SCAN_gap_with_the_coupling_eV": 2.38, "valence_top_at": "zone-boundary point k = (0.5, 0.5, 0)", "conduction_bottom_at": "zone-boundary point k = (0.5, 0.5, 0)", "valence_spin_splitting_meV": 0, "valence_spin_splitting_coefficient_α_eV_Å": "under 0.05", "conduction_spin_splitting_meV": 0, "conduction_spin_splitting_coefficient_α_eV_Å": "under 0.05"}, "ground_state": {"method": "r²SCAN+rVV10", "program": "dft", "energy_above_hull_meV_per_atom": 0, "magnetic_order": "none"}, "notes_on_the_results": {"notes": ["Without the coupling, neither edge is a threefold level that lies clear of the other bands, so no split-off energy is given.", "Spins at the valence edge: the band's two branches lie within 1 meV of each other. Near the zone-boundary point k = (0.5, 0.5, 0) they have no splitting that is linear in k, or one with a coefficient under 0.05 eV Å.", "Spins at the conduction edge: the band's two branches lie within 1 meV of each other. Near the zone-boundary point k = (0.5, 0.5, 0) they have no splitting that is linear in k, or one with a coefficient under 0.05 eV Å."]}, "run_times": {"this_property": ["r²SCAN single point, 2 runs (14 atoms): 8 s (75 k-points) and 14 s (200 k-points) on 4 vCPUs (AMD EPYC).", "r²SCAN single point with band energies, 2 runs (14 atoms, 75 k-points): 11 s (bands at 8 k-points) and 15 s (bands at 35 k-points) on 4 vCPUs (AMD EPYC).", "r²SCAN+SOC single point with band energies (14 atoms, 75 k-points, with a search for the band edges over many further k-points): 19 s on 16 vCPUs (AMD EPYC).", "Together these used 8.3 vCPU-minutes."]}}